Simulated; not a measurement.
{"formula": "Hf2FeSi", "space_group": "Cmcm", "property": "magnetic moments under pressure", "method": {"name": "r²SCAN, from cells of slightly less and more volume with the shape and atoms relaxed, at 0 K", "program": "dft", "known_error": "In our tests of r²SCAN on three strongly magnetic metals, the net moment's fall with pressure was within 12% of the measured one in two of them, but three times too small in YFe₂, and in 29 crystals whose d ln m/d ln V was 1 or more, another meta-GGA found no magnetic order in half, and typically differed by a factor of two in the rest."}, "notes": ["The values leave out spin–orbit coupling.", "The remaining notes are on the crystal's structure and ground state.", "r²SCAN puts the magnetic metals Cr, Fe and Co too low in energy beside many of their compounds, so one that has been made can seem unstable, most of all where that element is among its competing phases.", "r²SCAN can give a metal moments that are too large, or that the real one lacks, and can choose the wrong order."], "caution": "The crystal's structure or ground state is in some doubt; see the notes after the results.", "values": {"log_moment_slope_with_log_volume": 3.96, "hydrostatic_bulk_modulus_GPa": 143}, "structure": {"cell": {"a": 3.325, "b": 19.065, "c": 4.145}, "sites": [["Hf", "4c", 0, 0.0589, 0.25], ["Hf", "4c", 0, 0.6988, 0.25], ["Fe", "4c", 0, 0.4385, 0.25], ["Si", "4c", 0, 0.8447, 0.25]], "relaxed_in": "r²SCAN", "starting_structure": "a calculated one from the Alexandria database"}, "ground_state": {"method": "r²SCAN", "program": "dft", "energy_above_hull_meV_per_atom": 127, "magnetic_order": "ferromagnetic", "kind_of_order_is_decided_in_this_method": false}, "notes_on_the_results": {"notes": ["With 2% less and more volume (steps of 0.02 in ln V), and the shape and atoms relaxed, in the same magnetic order, the pressure changes by +3.02 and −2.68 GPa, which is a bulk modulus of 143 GPa. Each 1% of volume changes a by 0.55%, b by 0.32% and c by 0.13%.", "The integral of the spin density's size, which is 0.55 μB per atom, changes by −7.79% when squeezed and by +8.07% when stretched, so d ln m/d ln V is 3.96. The net moment changes by −0.070 and +0.079 μB per formula unit.", "The remaining notes are on the crystal's structure and ground state.", "The magnetic order is undecided, since the lowest states are too close to rank with confidence."]}, "run_times": {"this_property": ["r²SCAN relaxation in a fixed cell, 8 runs (8 atoms, 720 k-points, spin-polarised): from 18 s (3 steps) to 1.8 min (4 steps) on 16 vCPUs, summing to 7.2 min."]}}